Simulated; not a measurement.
{"formula": "CaCoF6", "space_group": "R-3", "property": "relaxed structure and formation energy", "method": {"name": "r²SCAN+U (U = 2.3 eV on Co)", "program": "dft", "known_error": "On oxides and halides with a U in our tests, it missed measured formation enthalpies by 0.03 eV per atom and volumes by 1% on average. Its competing phases and elements may have used any of our builds. Put on one zero, their energies agreed within 0.13 meV per atom in nine of ten, but about one magnetic run in fifty ended in another state."}, "notes": ["A learned potential took the relaxation's first steps, and DFT finished it. No distortion of lower symmetry was looked for, except any that an order of spins or orbitals brings, so the crystal may be unstable against one.", "The hull is built from a list of measured and predicted phases of these elements, in the same method. Most of those were relaxed by a learned potential and then loosely by DFT, which in a few left the potential's cell as it was.", "The energies of the metals with a U, and of O₂, F₂ and Cl₂, each have a shift that is fitted to measured formation enthalpies.", "In our tests on fluorides of Cr and Co, the method favoured the metal's higher valence by about 0.2 eV per metal atom, which bears on the energy above the hull.", "The formation energy is relative to fcc Ca, Co's fitted energy and F₂'s fitted energy.", "Our list of phases has no other structure of this formula, so none was compared.", "In our tests on five chlorides and bromides, the gap in r²SCAN with a U was up to 1.5 eV too narrow. We have tested no fluoride, whose gap may be several eV too narrow.", "r²SCAN+U can choose the wrong magnetic order, or give one to a crystal that really has none."], "caution": "Some of these results are doubtful; see the notes after them.", "values": {"formation_energy_eV_per_atom": -2.704, "energy_above_hull_meV_per_atom": 0, "band_gap_eV": 2.08, "gap_is_direct": false, "least_direct_gap_eV": 2.21, "density_g_per_cm3": 3.37, "volume_Å3_per_atom": 13.1, "magnetic_order": "ferromagnetic", "kind_of_order_is_decided_in_this_method": false, "net_moment_μB_per_formula_unit": 1.0, "dimensions_of_bonding": 3, "is_polar": false, "nearest_neighbours_Å": {"Co–F": 1.78, "Ca–F": 2.28}, "neighbours": {"Ca": "6 F at 2.28 Å [CaF₆ octahedron]", "Co": "6 F at 1.78 Å [CoF₆ octahedron]", "F": "1 Co at 1.78 Å and 1 Ca at 2.28 Å"}, "shortest_distances_of_other_pairs_Å": {"Ca–Co": 3.75}, "lowest_mixture_of_other_formulas": [{"formula": "CaCoF5", "space_group": "C2/c", "share_of_atoms": 0.875, "formation_energy_eV_per_atom": -3.055, "structure_is_from": "OQMD"}, {"formula": "F2", "share_of_atoms": 0.125}], "energy_above_that_mixture_meV_per_atom": -31}, "structure": {"cell": {"a": 5.105, "c": 13.934}, "sites": [["Ca", "3a", 0, 0, 0], ["Co", "3b", 0, 0, 0.5], ["F", "18f", -0.0097, 0.2807, 0.5737]], "relaxed_in": "r²SCAN+U (U = 2.3 eV on Co)", "before_relaxation": {"source": "a calculated one from the Materials Project", "space_group": "R-3", "cell": {"a": 5.243, "c": 14.207}, "sites": [["Ca", "3a", 0, 0, 0], ["Co", "3b", 0, 0, 0.5], ["F", "18f", 0.0055, 0.29, 0.5751]]}}, "notes_on_the_results": {"notes": ["Another state ties with parallel spins, which are shown by convention.", "The lowest orders that were compared lie within 1 meV per magnetic atom of each other, so in this method the crystal would order only below about 10 K, if at all, unless other pairs of spins couple more strongly.", "Through its 6 F, Ca shares corners with 6 Co. Through its 6 F, Co shares corners with 6 Ca.", "The relaxed crystal is itself among the listed phases, one from OQMD.", "The magnetic order is undecided, since the lowest states are too close to rank with confidence.", "The gap depends on the order: in r²SCAN+U and on the same k-points, another state, with opposed spins and no net moment, has a gap that is 0.14 eV wider.", "Occupations of the d shells' natural orbitals, out of 1 for each spin, with U = 2.3 eV on Co: Co, majority 1.00 × 2, 0.99, 0.44 × 2 and minority 1.00 × 2, 0.36 × 2, 0.20.", "The electrons with a U may settle in several states, and this is the lowest that a search found in this cell.", "The band gap is indirect, from the zone-boundary point k = (0.5, 0, 0.5) to Γ. Both edges of the gap belong to the minority spin. The least direct gap within one spin lies at the zone-boundary point k = (0.5, 0, 0.5). Here k is in the reciprocal axes of the conventional cell."]}, "run_times": {"relaxation_and_ground_state": ["r²SCAN+U single point, 14 runs: from 5 s (8 atoms, 98 k-points, light settings) to 18 s (8 atoms, 8×8×8 k-mesh, spin-polarised) on 4 vCPUs (AMD EPYC), summing to 2.1 min.", "r²SCAN+U single point, 6 runs (16 atoms, spin-polarised): from 6 s (54 k-points, light settings) to 20 s (256 k-points) on 16 vCPUs (AMD EPYC), summing to 64 s.", "r²SCAN+U relaxation, 2 runs (8 atoms, 98 k-points, spin-polarised): 13 s (7 steps) and 14 s (8 steps) on 4 vCPUs (AMD EPYC).", "r²SCAN+U search for the lowest filling of the orbitals, 2 runs (8 atoms, spin-polarised, light settings): 5 s (3×3×3 k-mesh) and 22 s (25 k-points) on 4 vCPUs (AMD EPYC).", "r²SCAN+U single point with band energies, 2 runs (8 atoms, 8×8×8 k-mesh, spin-polarised): 10 s (bands at 26 k-points) and 11 s (bands at 90 k-points) on 16 vCPUs (AMD EPYC).", "Together these used 35 vCPU-minutes."]}}